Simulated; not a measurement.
{"formula": "Cs2Ni2US4", "space_group": "C2/m", "property": "orbital make-up of the electronic states", "method": {"name": "r²SCAN, with Löwdin's projections of the states", "program": "our DFT code", "known_error": "In our tests on 61 crystals, our DFT code and VASP agreed within 0.05 eV on a centre and 1 point on a share nine times in ten, but another choice of orbitals often changes a share by 10 to 60% of itself, and typically moves a centre by 0.1 eV, or by 0.3 for an early metal's d and 0.7 for a metal's p."}, "notes": ["Our DFT code projects the states on free atoms' orbitals, made orthogonal by Löwdin's method, and our own script averages over energy, so counts and shares are approximate.", "A shell's centre is the mean energy of the middle 80% of its filled states, over all its element's atoms, and its marks are the means around their 10% and 90% points. Its count includes its share of the bonds, so a formally empty shell has one too.", "Energies are from the Fermi level, and states are counted down to −12 eV, or −17 for Cs 5p, U 6d and S 3p. A shell may have gaps between its marks, so its centre is a mean and needn't be a level. Weight in a distant band can pull a mark far out, and the centre too.", "In reality the 5f states of U are much changed by spin–orbit coupling and by correlation, which are left out, so their figures are only a rough guide.", "Densities of states are of both spins, and are converged to about 5%, except beside narrow peaks and in dips. Those at the Fermi level are averaged over about 0.1 eV, so beside a steep edge they take in its tail.", "The empty d shell of Cs isn't projected on, though those of Ca, Sr and Ba are. So the other atoms' figures take in part of that weight, and can read up to about a fifth higher than they would beside one of those three.", "The rest of the states lies in shells that aren't named, such as most elements' outer s, or in no orbital, as between the atoms. Most metals' empty p shells aren't projected on, so their neighbours' counts and shares take in part of that weight.", "The d shell of U is wide enough to take in part of the neighbours' states, so its weight in the filled states and at the Fermi level can be too high.", "These states are calculated without spin–orbit coupling, which would split Cs 5p.", "The remaining notes are on the crystal's structure and ground state.", "A partly filled 5f shell has several states in r²SCAN, and a calculation can end in one that is up to 0.1 eV per atom above the lowest, with another gap and another ranking of the magnetic orders. In our tests, r²SCAN's volumes for metals with moments on uranium ran from 4% too small to 7% too large.", "DFT can miss strong correlation in the 5f bands of uranium, so the real states at the Fermi level may be quite different.", "r²SCAN can give a metal moments that are too large, or that the real one lacks, and can choose the wrong order."], "caution": "The crystal's structure or ground state is in some doubt; see the notes after the results.", "structure": {"cell": {"a": 14.422, "b": 3.956, "c": 8.129, "beta": 108.41}, "sites": [["Cs", "4i", 0.1405, 0, 0.5598], ["Ni", "4i", 0.3167, 0, 0.0129], ["U", "2a", 0, 0, 0], ["S", "4i", 0.1957, 0, 0.1393], ["S", "4i", 0.4725, 0, 0.2118]], "relaxed_in": "r²SCAN", "starting_structure": "a calculated one from the Alexandria database"}, "values": {"filled_shells": {"Cs 5p": {"electrons_per_atom": 5.9, "centre_eV": -9.91, "lower_mark_eV": -10.5, "upper_mark_eV": -9.4}, "Ni 3d": {"electrons_per_atom": 8.8, "centre_eV": -1.87, "lower_mark_eV": -4.2, "upper_mark_eV": -0.6}, "U 6d": {"electrons_per_atom": 2.5, "centre_eV": null, "lower_mark_eV": null, "upper_mark_eV": -1.2}, "U 5f": {"electrons_per_atom": 3.0, "centre_eV": -0.92, "lower_mark_eV": -3.5, "upper_mark_eV": -0.2}, "S 3p": {"electrons_per_atom": 4.8, "centre_eV": -4.0, "lower_mark_eV": -5.5, "upper_mark_eV": -1.8}}, "states_at_the_fermi_level_per_eV_per_atom": 0.45, "mean_states_per_eV_per_atom_in_ranges_from_the_fermi_level": {"−1.5 to 0 eV": 0.96, "−0.3 to 0 eV": 0.52, "0 to 0.3 eV": 0.43, "0 to 1.5 eV": 0.48}, "shares_at_the_fermi_level_percent": {"Ni 3d": 53, "U 5f": 23, "S 3p": 13, "U 6d": 5, "the rest": 6}, "states_at_the_fermi_level_per_eV_per_atom_of_its_element": {"Ni 3d": 1.06, "U 6d": 0.22, "U 5f": 0.91, "S 3p": 0.13}}, "ground_state": {"method": "r²SCAN", "program": "our DFT code", "energy_above_hull_meV_per_atom": 34, "magnetic_order": "ferrimagnetic", "kind_of_order_is_decided_in_this_method": false}, "notes_on_the_results": {"notes": ["Part of U 6d lies far down, among the s bands, which pull its lower mark down to −13.6 eV, and can pull its centre too, which comes out at −5.30 eV, so neither is given as a value.", "Within 1.5 eV of the Fermi level the density of states, per eV and atom and averaged over about 0.1 eV, is highest (2.08) at −1.15 eV. It stays above half of that from −1.33 to −0.98 eV. Within 1.5 eV of the Fermi level it is lowest (0.17) at +0.45 eV.", "The remaining notes are on the crystal's structure and ground state.", "The ground state's moments on uranium are the spins alone, without the orbital moments that spin–orbit coupling brings. The real moments on uranium, and their order, may be quite different, and in many such metals they vanish."]}, "run_times": {"this_property": ["Our DFT code, r²SCAN single point with density of states (9 atoms, 432 k-points, 5,324-point k-mesh for the density of states, spin-polarised): 6.3 min on 16 vCPUs (Intel Xeon)."]}}